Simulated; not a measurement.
{"formula": "K2SCl6", "space_group": "Fm-3m", "property": "effective masses", "method": {"name": "r²SCAN+rVV10 without spin–orbit coupling or phonons, as the bare bands' conductivity masses, averaged over each edge's carriers at 300 K", "program": "The DFT code and BoltzTraP2 26.3.1", "known_error": "In our tests against HSE06 with spin–orbit coupling, r²SCAN's mean masses were 8% off for the electrons of 12 semiconductors and 13% off for the holes of nine, which were mostly too light."}, "notes": ["The distance to the next band is the least at one k-point, among the states within 0.1 eV of the edge.", "The remaining notes are on the crystal's structure and ground state.", "The gap of a halide in r²SCAN+rVV10 is typically 25 to 35% too narrow, by our tests."], "structure": {"cell": {"a": 9.617}, "sites": [["K", "8c", 0.25, 0.25, 0.25], ["S", "4a", 0, 0, 0], ["Cl", "24e", 0.2413, 0, 0]], "relaxed_in": "r²SCAN+rVV10", "starting_structure": "a calculated one, made by putting other elements into a structure from the Materials Project or the Crystallography Open Database and relaxing it with the learned potential PET-OMat"}, "values": {"electron_mass_mₑ": 0.49, "electron_density_of_states_mass_mₑ": 1.2, "effective_density_of_conduction_states_at_300_K_per_cm3": 3.4e+19, "conduction_bottom_at": "L", "distance_to_the_next_conduction_band_eV": 1.16, "hole_mass_mₑ": 2.0, "hole_density_of_states_mass_mₑ": 8.8, "effective_density_of_valence_states_at_300_K_per_cm3": 6.5e+20, "valence_top_at": "W", "distance_to_the_next_valence_band_eV": 0.35}, "ground_state": {"method": "r²SCAN+rVV10", "program": "dft", "energy_above_hull_meV_per_atom": 0, "magnetic_order": "none"}, "notes_on_the_results": {"notes": ["The valence band comes within 0.02 eV of its top at W too.", "The remaining notes are on the crystal's structure and ground state.", "The crystal's relaxation began in space group C2/m with 9 atoms in the primitive cell, and ended within 0.03 Å of the higher symmetry of space group Fm-3m."]}, "run_times": {"this_property": ["r²SCAN+rVV10 single point with band energies, 6 runs (9 atoms, 48 k-points): from 8 s (bands at 68 k-points) to 16 s (bands at 298 k-points) on 16 vCPUs (Intel Xeon), summing to 65 s.", "r²SCAN+rVV10 single point with band energies (9 atoms, 48 k-points, bands at 1 k-point): 7 s on 4 vCPUs (Intel Xeon).", "BoltzTraP2, band interpolation and Boltzmann transport (9 atoms, 4 bands, 697 irreducible k-points): 24 s on 4 vCPUs (AMD EPYC).", "Together these used 19 vCPU-minutes."]}}